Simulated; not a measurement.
{"formula": "V2FePt3", "space_group": "Cmmm", "property": "electric field gradients and quadrupole couplings", "method": {"name": "r²SCAN", "program": "dft", "known_error": "These runs use the DFT code's usual PAW data, as the ground state did."}, "notes": ["The gradients are for atoms at rest. Vzz is the tensor's principal value of largest size. A coupling is the size of eQVzz/h, for the isotope's tabulated quadrupole moment Q (Stone, IAEA, INDC(NDS)-0833, 2021). A site's number counts its element's sites in the structure's order.", "Spin–orbit coupling is left out, which can move the gradients at and beside Pt. In our tests it moved some heavy elements' by next to nothing, and Bi's in Bi₂Se₃ by over half.", "The gradients are those of the magnetic state, whose order, uneven filling of the orbitals or slight distortion can give a site a gradient or an asymmetry that the structure's symmetry forbids. Where it makes a site's atoms differ, the largest is given. An NQR line leaves out the hyperfine field of that order, which would split it.", "The remaining notes are on the crystal's structure and ground state.", "r²SCAN puts the magnetic metals Cr, Fe and Co too low in energy beside many of their compounds, so one that has been made can seem unstable, most of all where that element is among its competing phases.", "r²SCAN can give a metal moments that are too large, or that the real one lacks, and can choose the wrong order.", "r²SCAN's large moments on V made several metals' volumes over 5% too large in our tests."], "caution": "Some of these results are doubtful; see the notes after them.", "structure": {"cell": {"a": 3.859, "b": 11.538, "c": 3.834}, "sites": [["V", "4i", 0, 0.3348, 0], ["Fe", "2a", 0, 0, 0], ["Pt", "2c", 0.5, 0, 0.5], ["Pt", "4j", 0, 0.1657, 0.5]], "relaxed_in": "r²SCAN", "starting_structure": "a calculated one from the Alexandria database"}, "values": {"sites": {"V": {"Vzz_1e21_V_per_m2": -2.01, "asymmetry": 0.18, "isotope": "51V", "quadrupole_coupling_size_MHz": 2.53, "highest_NQR_line_MHz": 0.541}, "Fe": {"Vzz_1e21_V_per_m2": 0.59, "asymmetry": 0.92}, "Pt1": {"Vzz_1e21_V_per_m2": 6.8, "asymmetry": 0.08, "Vzz_axis": "along c"}, "Pt2": {"Vzz_1e21_V_per_m2": 7.5, "asymmetry": 0.0, "Vzz_axis": "along c"}}}, "ground_state": {"method": "r²SCAN", "program": "dft", "energy_above_hull_meV_per_atom": 29, "magnetic_order": "antiferromagnetic"}, "notes_on_the_results": {"notes": ["By Löwdin's projections in the DFT code, Pt1's d orbitals hold 8.97 electrons, and dxy + dx²−y² − (dxz + dyz)/2 − dz² is −0.05, with z along the axis of Vzz; Pt2's d orbitals hold 8.94 electrons, and dxy + dx²−y² − (dxz + dyz)/2 − dz² is −0.02, with z along the axis of Vzz. These counts move charge from anions to cations, so they compare only between sites with like neighbours, and to about 0.03 electron. A positive imbalance makes Vzz more positive, but uneven p orbitals, which aren't counted, often outweigh it.", "The gradient at Pt1 and Pt2 is what is left of large parts that cancel.", "At V and Fe, a coarser mesh of k-points may change the gradient by up to a quarter, or by 0.04 × 10²¹ V/m² where it is small.", "We haven't compared a gradient at Pt1 and Pt2 with measurement, so the known error doesn't cover it.", "Where the asymmetry is near 1, Vzz's sign and axis say little."]}, "run_times": {"this_property": ["r²SCAN single point with electric field gradients (12 atoms, 1,056 k-points, spin-polarised): 1.8 min on 16 vCPUs (Intel Xeon).", "r²SCAN single point with electric field gradients on a coarser k-mesh as a check (12 atoms, 486 k-points, spin-polarised): 1.7 min on 4 vCPUs (Intel Xeon).", "r²SCAN single point (12 atoms, 486 k-points, spin-polarised): 37 s on 16 vCPUs (AMD EPYC).", "Together these used 45 vCPU-minutes."]}}